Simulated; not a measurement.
{"formula": "GeSe", "space_group": "Pnma", "property": "an insulator's optical gap, which is its quasiparticle gap less the exciton's binding", "method": {"name": "G₀W₀ with the Wannier–Mott model, starting from the crystal as relaxed in r²SCAN+rVV10", "program": "dft", "as_run": ["Optical gap by G₀W₀, with the Wannier–Mott model in place of the Bethe–Salpeter equation, in the DFT code, from r²SCAN's states on its structure from r²SCAN+rVV10. Spin–orbit coupling, phonons and the ions' screening are left out."], "by_quantity": ["optical gap: G₀W₀ and the Wannier–Mott model, for the lowest exciton, which may be dark or indirect; with the binding by the Wannier–Mott model"], "in_general": "The lowest singlet exciton's binding energy is taken off G₀W₀'s gap from r²SCAN, which copper can make 1 eV too low. Spin–orbit coupling, phonons and the ions' screening are left out. The result missed 45 measured optical gaps above 3 eV by 0.4 eV on average, against HSE06's 0.8. It was 0.3 eV too high in d⁰ and f⁰ oxides under 5 eV, probably partly because our basis is incomplete, and averaged 0.3 too low above 5 eV. The DFT code calculates the quasiparticle levels and solves the equation. Our own scripts extrapolate both in k-points and basis, subtract the binding from the gap, and solve the Wannier–Mott model for an exciton that is too wide.", "caveats": ["No parameter was fitted to measurement, but r²SCAN is G₀W₀'s usual start here because it came nearest to measured gaps in tests, which may have included this crystal."]}, "notes": ["Optical gap by G₀W₀, with the Wannier–Mott model in place of the Bethe–Salpeter equation, in the DFT code, from r²SCAN's states on its structure from r²SCAN+rVV10. Spin–orbit coupling, phonons and the ions' screening are left out."], "caution": "Some of these results are doubtful; see the notes after them.", "values": {"optical_gap_by_G₀W₀_and_the_Wannier–Mott_model_in_eV": "1.5 (with the binding by the Wannier–Mott model)", "energy_of_the_lowest_direct_exciton_by_G₀W₀_and_the_Wannier–Mott_model_in_eV": 1.5, "excess_of_the_least_direct_gap_over_the_band_gap_by_G₀W₀_before_the_exciton_in_eV": 0, "binding_energy_of_the_exciton_that_the_optical_gap_counts_in_eV": "0.03 (by the Wannier–Mott model)", "band_gap_by_G₀W₀_before_the_exciton_in_eV": 1.53, "is_found_to_have_a_dark_or_weak_lowest_exciton_with_no_bright_line_within_0.4_eV_(counted_as_no_if_its_brightness_isn't_calculated)": false}, "structure": {"cell": {"a": 10.957, "b": 3.798, "c": 4.547}, "sites": [["Ge", "4c", 0.1242, 0.25, 0.1164], ["Se", "4c", 0.3518, 0.25, 0.9896]], "relaxed_in": "r²SCAN+rVV10", "starting_structure": "a measured one from the Crystallography Open Database"}, "notes_on_the_results": {"notes": ["Band gap by G₀W₀: 1.53 eV, direct, at Γ. Other k-points, in another valley or along a flat band, lie so near an edge in energy that whether the gap is direct is too close to tell. Taken at face value, the valence band is 0.04 eV lower at a point near k = (0, 0, 0.32) than at Γ. Here k is in the reciprocal axes of the conventional cell.", "The bands' curvature at r²SCAN's least direct gap suggests, by its mean over directions, an exciton with a radius of 34 Å, too wide for the equation's k-meshes, so the equation wasn't tried. The Wannier–Mott model stands in, with r²SCAN's masses and an electronic permittivity of 12.69 by perturbation theory. It gives a binding energy of 0.03 eV. The model is solved variationally, with a hydrogen-like orbit that has its own radius along each axis, since a mean over directions would bind this exciton too weakly. The exciton's brightness isn't calculated.", "Optical gap: 1.50 eV, with a numerical error of about 0.06 eV."], "on_the_method": {"caveats": ["The bands' curvature at r²SCAN's least direct gap suggests, by its mean over directions, an exciton with a radius of 34 Å, too wide for the equation's k-meshes, so the equation wasn't tried. The Wannier–Mott model stands in, with r²SCAN's masses and an electronic permittivity of 12.69 by perturbation theory. It gives a binding energy of 0.03 eV."], "uncertainty_of_the_calculation": {"optical gap": "0.06 eV"}}}, "run_times": {"this_calculation": ["G₀W₀@r²SCAN quasiparticle energies with their ground state, 4 runs (8 atoms): from 55 s (4 k-points, 490 bands, 100 eV screening cutoff) to 25 min (36 k-points, 490 bands, 100 eV screening cutoff) on 4 vCPUs (Intel Xeon), summing to 33 min.", "G₀W₀@r²SCAN quasiparticle energies with their ground state, 2 runs (8 atoms): 12 min (4 k-points, 1,861 bands, 260 eV screening cutoff) and 28 min (96 k-points, 490 bands, 100 eV screening cutoff) on 16 vCPUs (AMD EPYC).", "r²SCAN+rVV10 single point with band energies (8 atoms, 60 k-points, bands at 28 k-points): 22 s on 4 vCPUs (Intel Xeon).", "r²SCAN single point, 2 runs (8 atoms): 7 s (60 k-points) and 16 s (210 k-points) on 4 vCPUs (Intel Xeon).", "r²SCAN single point with band energies, 3 runs (8 atoms): from 18 s (60 k-points, bands at 11 k-points) to 45 s (210 k-points, bands at 53 k-points) on 4 vCPUs (Intel Xeon), summing to 98 s.", "r²SCAN DFPT permittivity and Born charges with their ground state (8 atoms, 252 k-points, 1,008-point k-mesh for the field's response in a reduced basis, 1,728-point k-mesh for the sum of the electric susceptibility): 6.5 min on 16 vCPUs (AMD EPYC).", "Together these used 15 vCPU-hours."]}}